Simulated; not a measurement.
{"formula": "Ca5Sb3O", "space_group": "I4/mcm", "property": "shifts of the vibrations at Γ with pressure", "method": {"name": "harmonic modes at Γ, from force constants by displacements in r²SCAN+rVV10, in cells with 2% less and more volume, with the shape and atoms relaxed", "program": "The DFT code, with our own scripts for the modes and their slopes", "known_error": "In our only test on a metal, Sb, the slope was nearly twice the measured one, while in 14 insulators without moments, half of 62 measured slopes, all under 10 cm⁻¹ per GPa, were met within 0.4."}, "notes": ["A Grüneisen parameter is −d ln ν/d ln V, and a slope is that times the frequency over the bulk modulus, both at zero pressure and 0 K.", "Under 50 cm⁻¹ neither a Grüneisen parameter nor a slope counts as a value, since a small error in the forces can change them much.", "In our tests, two codes' Grüneisen parameters differed by up to 0.15 for lines above 170 cm⁻¹, and mostly by up to 0.4 for those from 90 to 150, and none under 90 was compared. For a line near 90 cm⁻¹ that pressure softens fast, they were −5.9 and −4.4.", "In our tests on 20 non-magnetic metals in r²SCAN, 1.5 times the k-points along each axis changed the highest line's Grüneisen parameter by 3% or less in 18, and by 10 and 14% in the other two.", "The k-points can move a metal's low modes far: in our tests a denser mesh raised one by half in one metal, and made a large imaginary one real in another.", "Wavevectors q are in the reciprocal axes of the conventional cell.", "The values leave out spin–orbit coupling."], "caution": "Some of these results are doubtful; see the notes after them.", "values": {"highest_mode_slope_cm-1_per_GPa": 7.3, "highest_mode_gruneisen_parameter": 0.75, "least_gruneisen_parameter_of_modes_from_50_cm-1": 0.44, "modes": [{"frequency_cm-1": 49, "symmetry": "B2g", "allowed_in": "Raman", "gruneisen_parameter": null, "slope_cm-1_per_GPa": null, "kinetic_energy_and_motion": "Sb 86%"}, {"frequency_cm-1": 74, "symmetry": "Eg", "allowed_in": "Raman", "gruneisen_parameter": 0.6, "slope_cm-1_per_GPa": 0.9, "kinetic_energy_and_motion": "Sb 59%, Ca 35%"}, {"frequency_cm-1": 74, "symmetry": "A2g", "allowed_in": "neither Raman nor infrared", "gruneisen_parameter": 1.9, "slope_cm-1_per_GPa": 3.1, "kinetic_energy_and_motion": "Sb 100%"}, {"frequency_cm-1": 76, "symmetry": "A1u", "allowed_in": "neither Raman nor infrared", "gruneisen_parameter": 2.1, "slope_cm-1_per_GPa": 3.5, "kinetic_energy_and_motion": "Ca 100%"}, {"frequency_cm-1": 82, "symmetry": "Eu", "allowed_in": "infrared", "gruneisen_parameter": 0.7, "slope_cm-1_per_GPa": 1.3, "kinetic_energy_and_motion": "Sb 78%, Ca 22%"}, {"frequency_cm-1": 82, "symmetry": "A2u", "allowed_in": "infrared", "gruneisen_parameter": 2.9, "slope_cm-1_per_GPa": 5.2, "kinetic_energy_and_motion": "Sb 61%, Ca 39%"}, {"frequency_cm-1": 88, "symmetry": "Eg", "allowed_in": "Raman", "gruneisen_parameter": 2.0, "slope_cm-1_per_GPa": 3.9, "kinetic_energy_and_motion": "Sb 99%"}, {"frequency_cm-1": 89, "symmetry": "Eu", "allowed_in": "infrared", "gruneisen_parameter": 1.7, "slope_cm-1_per_GPa": 3.4, "kinetic_energy_and_motion": "Sb 97%"}, {"frequency_cm-1": 96, "symmetry": "B1u", "allowed_in": "neither Raman nor infrared", "gruneisen_parameter": 0.8, "slope_cm-1_per_GPa": 1.8, "kinetic_energy_and_motion": "Sb 88%"}, {"frequency_cm-1": 101, "symmetry": "A2u", "allowed_in": "infrared", "gruneisen_parameter": 0.8, "slope_cm-1_per_GPa": 1.7, "kinetic_energy_and_motion": "Ca 56%, Sb 44%"}, {"frequency_cm-1": 105, "symmetry": "A1g", "allowed_in": "Raman", "gruneisen_parameter": 1.8, "slope_cm-1_per_GPa": 4.1, "kinetic_energy_and_motion": "Sb 98%"}, {"frequency_cm-1": 105, "symmetry": "A2g", "allowed_in": "neither Raman nor infrared", "gruneisen_parameter": 1.1, "slope_cm-1_per_GPa": 2.5, "kinetic_energy_and_motion": "Sb 62%, Ca 38%"}, {"frequency_cm-1": 107, "symmetry": "B1g", "allowed_in": "Raman", "gruneisen_parameter": 1.4, "slope_cm-1_per_GPa": 3.2, "kinetic_energy_and_motion": "Sb 81%, Ca 19%"}, {"frequency_cm-1": 117, "symmetry": "B2u", "allowed_in": "neither Raman nor infrared", "gruneisen_parameter": 2.3, "slope_cm-1_per_GPa": 5.8, "kinetic_energy_and_motion": "Ca 100%"}, {"frequency_cm-1": 130, "symmetry": "A2g", "allowed_in": "neither Raman nor infrared", "gruneisen_parameter": 2.3, "slope_cm-1_per_GPa": 6.5, "kinetic_energy_and_motion": "Ca 62%, Sb 38%"}, {"frequency_cm-1": 133, "symmetry": "Eu", "allowed_in": "infrared", "gruneisen_parameter": 1.7, "slope_cm-1_per_GPa": 5.1, "kinetic_energy_and_motion": "Ca 87%"}, {"frequency_cm-1": 134, "symmetry": "Eu", "allowed_in": "infrared", "gruneisen_parameter": 2.1, "slope_cm-1_per_GPa": 6.1, "kinetic_energy_and_motion": "Ca 63%, Sb 33%"}, {"frequency_cm-1": 136, "symmetry": "Eg", "allowed_in": "Raman", "gruneisen_parameter": 2.1, "slope_cm-1_per_GPa": 6.2, "kinetic_energy_and_motion": "Ca 68%, Sb 31%"}, {"frequency_cm-1": 140, "symmetry": "B1g", "allowed_in": "Raman", "gruneisen_parameter": 1.7, "slope_cm-1_per_GPa": 5.3, "kinetic_energy_and_motion": "Ca 81%, Sb 19%"}, {"frequency_cm-1": 152, "symmetry": "Eg", "allowed_in": "Raman", "gruneisen_parameter": 1.3, "slope_cm-1_per_GPa": 4.4, "kinetic_energy_and_motion": "Ca 84%"}, {"frequency_cm-1": 157, "symmetry": "B2g", "allowed_in": "Raman", "gruneisen_parameter": 1.5, "slope_cm-1_per_GPa": 5.2, "kinetic_energy_and_motion": "Ca 79%"}, {"frequency_cm-1": 161, "symmetry": "A2u", "allowed_in": "infrared", "gruneisen_parameter": 1.7, "slope_cm-1_per_GPa": 6.1, "kinetic_energy_and_motion": "Ca 66%, Sb 31%"}, {"frequency_cm-1": 167, "symmetry": "B1u", "allowed_in": "neither Raman nor infrared", "gruneisen_parameter": 1.3, "slope_cm-1_per_GPa": 4.7, "kinetic_energy_and_motion": "Ca 88%"}, {"frequency_cm-1": 173, "symmetry": "Eu", "allowed_in": "infrared", "gruneisen_parameter": 1.12, "slope_cm-1_per_GPa": 4.3, "kinetic_energy_and_motion": "Ca 94%"}, {"frequency_cm-1": 189, "symmetry": "Eg", "allowed_in": "Raman", "gruneisen_parameter": 1.16, "slope_cm-1_per_GPa": 4.8, "kinetic_energy_and_motion": "Ca 94%"}, {"frequency_cm-1": 193, "symmetry": "A2u", "allowed_in": "infrared", "gruneisen_parameter": 0.44, "slope_cm-1_per_GPa": 1.9, "kinetic_energy_and_motion": "Ca 90%"}, {"frequency_cm-1": 200, "symmetry": "A1u", "allowed_in": "neither Raman nor infrared", "gruneisen_parameter": 1.18, "slope_cm-1_per_GPa": 5.2, "kinetic_energy_and_motion": "Ca 100%"}, {"frequency_cm-1": 215, "symmetry": "Eu", "allowed_in": "infrared", "gruneisen_parameter": 1.57, "slope_cm-1_per_GPa": 7.4, "kinetic_energy_and_motion": "Ca 85%"}, {"frequency_cm-1": 221, "symmetry": "Eu", "allowed_in": "infrared", "gruneisen_parameter": 1.24, "slope_cm-1_per_GPa": 6.0, "kinetic_energy_and_motion": "Ca 95%"}, {"frequency_cm-1": 222, "symmetry": "A1g", "allowed_in": "Raman", "gruneisen_parameter": 0.96, "slope_cm-1_per_GPa": 4.7, "kinetic_energy_and_motion": "Ca 98%"}, {"frequency_cm-1": 232, "symmetry": "B2g", "allowed_in": "Raman", "gruneisen_parameter": 0.74, "slope_cm-1_per_GPa": 3.8, "kinetic_energy_and_motion": "Ca 95%"}, {"frequency_cm-1": 297, "symmetry": "A1g", "allowed_in": "Raman", "gruneisen_parameter": 0.74, "slope_cm-1_per_GPa": 4.8, "kinetic_energy_and_motion": "Ca 100%"}, {"frequency_cm-1": 301, "symmetry": "B1u", "allowed_in": "neither Raman nor infrared", "gruneisen_parameter": 0.81, "slope_cm-1_per_GPa": 5.3, "kinetic_energy_and_motion": "Ca 100%"}, {"frequency_cm-1": 395, "symmetry": "Eu", "allowed_in": "infrared", "gruneisen_parameter": 0.81, "slope_cm-1_per_GPa": 7.1, "kinetic_energy_and_motion": "O 82%, Ca 18%; stretches Ca–O"}, {"frequency_cm-1": 395, "symmetry": "Eg", "allowed_in": "Raman", "gruneisen_parameter": 0.83, "slope_cm-1_per_GPa": 7.2, "kinetic_energy_and_motion": "O 82%, Ca 18%; stretches Ca–O"}, {"frequency_cm-1": 436, "symmetry": "A2u", "allowed_in": "infrared", "gruneisen_parameter": 0.77, "slope_cm-1_per_GPa": 7.3, "kinetic_energy_and_motion": "O 85%; stretches Ca–O"}, {"frequency_cm-1": 439, "symmetry": "B2g", "allowed_in": "Raman", "gruneisen_parameter": 0.75, "slope_cm-1_per_GPa": 7.3, "kinetic_energy_and_motion": "O 87%; stretches Ca–O"}], "bulk_modulus_GPa": 45, "percent_change_of_axes_for_1_percent_of_volume": {"a": 0.35, "c": 0.3}}, "structure": {"cell": {"a": 8.186, "c": 14.391}, "sites": [["Ca", "4c", 0, 0, 0], ["Ca", "16l", 0.1473, 0.6473, 0.153], ["Sb", "4a", 0, 0, 0.25], ["Sb", "8h", 0.3536, 0.8536, 0], ["O", "4b", 0, 0.5, 0.25]], "relaxed_in": "r²SCAN+rVV10", "starting_structure": "a calculated one from the Alexandria database"}, "ground_state": {"method": "r²SCAN+rVV10", "program": "dft", "energy_above_hull_meV_per_atom": 32, "magnetic_order": "none"}, "notes_on_the_results": {"notes": ["If it's really a metal, free electrons largely hide the infrared lines.", "Its harmonic spectrum, by frozen waves, has a mode of 34i cm⁻¹ at q = (1/2, 0, 1/2), so the crystal may distort at 0 K, and all of this is for the undistorted structure."]}, "run_times": {"this_property": ["r²SCAN+rVV10 relaxation in a fixed cell, 5 runs (18 atoms, 200 k-points): from 24 s (1 step) to 39 s (4 steps) on 16 vCPUs (Intel Xeon), summing to 2.4 min.", "r²SCAN+rVV10 finite-difference Γ-point phonons with their ground state, 3 runs (18 atoms, 200 k-points): 34 to 38 min each on 16 vCPUs (Intel Xeon), summing to 1.8 h.", "Together these used 29 vCPU-hours."]}}